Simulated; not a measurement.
{"formula": "Co4Ir5", "space_group": "I4/mmm", "property": "electric field gradients and quadrupole couplings", "method": {"name": "r²SCAN", "program": "dft", "known_error": "These runs use the DFT code's usual PAW data, as the ground state did."}, "notes": ["The gradients are for atoms at rest. Vzz is the tensor's principal value of largest size. A coupling is the size of eQVzz/h, for the isotope's tabulated quadrupole moment Q (Stone, IAEA, INDC(NDS)-0833, 2021). A site's number counts its element's sites in the structure's order.", "Spin–orbit coupling is left out, which can move the gradients at and beside Ir. In our tests it moved some heavy elements' by next to nothing, and Bi's in Bi₂Se₃ by over half.", "The remaining notes are on the crystal's structure and ground state.", "r²SCAN puts the magnetic metals Cr, Fe and Co too low in energy beside many of their compounds, so one that has been made can seem unstable, most of all where that element is among its competing phases.", "r²SCAN can give a metal moments that are too large, or that the real one lacks, and can choose the wrong order."], "caution": "Some of these results are doubtful; see the notes after them.", "values": {"sites": {"Co": {"Vzz_1e21_V_per_m2": -2.83, "asymmetry": 0.6, "isotope": "59Co", "quadrupole_coupling_size_MHz": 28.7, "highest_NQR_line_MHz": 5.92}, "Ir1": {"Vzz_1e21_V_per_m2": -11.7, "asymmetry": 0.18, "Vzz_axis": "along c", "isotope": "191Ir", "quadrupole_coupling_size_MHz": 232, "highest_NQR_line_MHz": 117}, "Ir2": {"Vzz_1e21_V_per_m2": 8.63, "asymmetry": 0.66, "Vzz_axis": "at right angles to c", "isotope": "191Ir", "quadrupole_coupling_size_MHz": 170, "highest_NQR_line_MHz": 91.1}}}, "structure": {"cell": {"a": 7.874, "c": 3.767}, "sites": [["Co", "8i", 0.3354, 0, 0], ["Ir", "2a", 0, 0, 0], ["Ir", "8h", 0.3317, 0.3317, 0]], "relaxed_in": "r²SCAN", "starting_structure": "a calculated one from the Alexandria database"}, "ground_state": {"method": "r²SCAN", "program": "dft", "energy_above_hull_meV_per_atom": 86, "magnetic_order": "antiferromagnetic"}, "notes_on_the_results": {"notes": ["By Löwdin's projections in the DFT code, Ir1's d orbitals hold 7.96 electrons, and dxy + dx²−y² − (dxz + dyz)/2 − dz² is +0.06, with z along the axis of Vzz; Ir2's d orbitals hold 7.94 electrons, and dxy + dx²−y² − (dxz + dyz)/2 − dz² is −0.06, with z along the axis of Vzz. These counts move charge from anions to cations, so they compare only between sites with like neighbours, and to about 0.03 electron. A positive imbalance makes Vzz more positive, but uneven p orbitals, which aren't counted, often outweigh it.", "The gradient at Ir1 and Ir2 is less sure than the known error says.", "At Co, a coarser mesh of k-points may change the gradient by up to a quarter, or by 0.04 × 10²¹ V/m² where it is small.", "The gradients are those of the magnetic state, whose order, uneven filling of the orbitals or slight distortion can give a site a gradient or an asymmetry that the structure's symmetry forbids. Where it makes a site's atoms differ, the largest is given. Vzz runs from +6.06 to +8.63 at Ir2. An NQR line leaves out the hyperfine field of that order, which would split it.", "The remaining notes are on the crystal's structure and ground state.", "In its magnetic order, a distortion strains the crystal by up to 0.5% and shifts atoms by up to 0.04 Å, which is averaged out in the structure that is given."]}, "run_times": {"this_property": ["r²SCAN single point with electric field gradients (18 atoms, 768 k-points, spin-polarised): 6.1 min on 16 vCPUs (Intel Xeon).", "r²SCAN single point with electric field gradients on a coarser k-mesh as a check (18 atoms, 450 k-points, spin-polarised): 3.4 min on 16 vCPUs (Intel Xeon).", "r²SCAN single point (18 atoms, 648 k-points, spin-polarised): 70 s on 16 vCPUs (AMD EPYC).", "Together these used 2.8 vCPU-hours."]}}